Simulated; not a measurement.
{"formula": "Bi2Sn3Se6", "space_group": "R-3m", "property": "dielectric response", "method": {"name": "r²SCAN perturbation theory for the field, and r²SCAN+rVV10 finite displacements for the vibrations, at 0 K", "program": "dft", "known_error": "In our tests of r²SCAN on salts of Pb or Bi, without spin–orbit coupling, the static permittivity was typically 17% from the measured one and up to 68% (12 crystals), and the electronic permittivity was typically 26% too low where it was over 10 (6 crystals)."}, "notes": ["The indices and the reflectance, at normal incidence, hold well below the gap and above the vibrations, and the polarisability is by Clausius and Mossotti's relation. A single permittivity is a mean over directions, and the single index and the reflectance follow from the mean electronic permittivity. The principal indices are listed lowest first, and the birefringence is their spread.", "Tensors have x along a and y in the plane of a and b, and a Born tensor is that of the atom at its site's listed position, with a row for each direction of the field. An element's sites are numbered in the structure's order.", "The listed frequencies are harmonic, at Γ and transverse, with each degenerate set given once. Stability away from Γ wasn't calculated.", "The remaining notes are on the crystal's structure and ground state.", "Without spin–orbit coupling, the gap in r²SCAN+rVV10 of a compound of Pb, Bi or Po can be far wider than the real one, as it is in PbTe and Bi₂Te₃.", "With spin–orbit coupling a gap in r²SCAN+rVV10 is usually too narrow, so it needn't be nearer the real one than the gap without."], "caution": "Some of these results are doubtful; see the notes after them.", "structure": {"cell": {"a": 4.19, "c": 60.455}, "sites": [["Bi", "6c", 0, 0, 0.4522], ["Sn", "3a", 0, 0, 0], ["Sn", "6c", 0, 0, 0.2751], ["Se", "6c", 0, 0, 0.0867], ["Se", "6c", 0, 0, 0.1894], ["Se", "6c", 0, 0, 0.3623]], "relaxed_in": "r²SCAN+rVV10", "starting_structure": "a calculated one, made by putting other elements into a structure from the Materials Project or the Crystallography Open Database and relaxing it with the learned potential PET-OMat"}, "values": {"static_permittivity": 257, "electronic_permittivity": 24.5, "ionic_permittivity": 233, "refractive_index": 4.95, "principal_refractive_indices": [4.347, 5.23, 5.23], "birefringence": 0.883, "reflectance_below_the_gap": 0.441, "electronic_polarisability_Å3_per_formula_unit": 64.9, "static_permittivity_tensor": [[369, 0, 0], [0, 369, 0], [0, 0, 33.4]], "electronic_permittivity_tensor": [[27.4, 0, 0], [0, 27.4, 0], [0, 0, 18.9]], "born_charges_e": [{"site": "Bi", "mean": 6.1, "tensor": [[7.39, 0, 0], [0, 7.39, 0], [0, 0, 3.51]]}, {"site": "Sn1", "mean": 4.83, "tensor": [[5.65, 0, 0], [0, 5.65, 0], [0, 0, 3.19]]}, {"site": "Sn2", "mean": 4.9, "tensor": [[5.59, 0, 0], [0, 5.59, 0], [0, 0, 3.5]]}, {"site": "Se1", "mean": -4.96, "tensor": [[-5.43, 0, 0], [0, -5.43, 0], [0, 0, -4.03]]}, {"site": "Se2", "mean": -3.7, "tensor": [[-4.93, 0, 0], [0, -4.93, 0], [0, 0, -1.24]]}, {"site": "Se3", "mean": -4.75, "tensor": [[-5.45, 0, 0], [0, -5.45, 0], [0, 0, -3.34]]}], "infrared_active_frequencies_cm-1": [33, 42, 59, 66, 107, 112, 123, 133, 160, 173], "permittivity_that_each_adds": [75.9, 150, 0.11, 0.13, 1.23, 4.11, 0.55, 0.46, 0.03, 0.02], "other_optical_frequencies_cm-1": [22, 38, 52, 88, 92, 122, 137, 147, 165, 174], "highest_polar_longitudinal_frequency_cm-1": 173}, "ground_state": {"method": "r²SCAN+rVV10", "program": "dft", "energy_above_hull_meV_per_atom": 22, "magnetic_order": "none"}, "notes_on_the_results": {"notes": ["The least direct gap is only 0.35 eV in r²SCAN+rVV10, whose gaps are usually too narrow, and spin–orbit coupling is left out, so the electronic permittivity and the figures that follow from it may be far off.", "Of the 233 that the ions add to the mean permittivity, 150 comes from the vibration at 42 cm⁻¹ (kinetic energy 64% Se and 33% Bi) and 75.9 from that at 33 cm⁻¹ (69% Sn, 16% Se and 15% Bi). The polar vibrations' mean frequency, weighted by what each adds and taken over inverse squares, is 39 cm⁻¹.", "The lowest optical vibration's kinetic energy is 65% Bi, 20% Se and 15% Sn, and the highest one's 68% Se and 32% Bi.", "Spin–orbit coupling closes the gap in r²SCAN+rVV10, so these values, which leave it out, may be far off.", "The structure's symmetry forbids piezoelectricity.", "The remaining notes are on the crystal's structure and ground state.", "Spin–orbit coupling takes the ground state's density of states at the Fermi level from 0.00 to 0.04 per eV per atom."]}, "run_times": {"this_property": ["r²SCAN+rVV10 finite-difference Γ-point phonons with their ground state, 2 runs (11 atoms): 2.8 min (169 k-points) and 7.2 min (529 k-points) on 16 vCPUs (Intel Xeon).", "r²SCAN DFPT permittivity and Born charges with their ground state (11 atoms, 169 k-points, 1,352-point k-mesh for the density and further k-points of its own for the field's response): 5.0 min on 16 vCPUs (AMD EPYC).", "Together these used 4.0 vCPU-hours."]}}